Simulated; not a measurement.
{"formula": "HgCd3Se4", "space_group": "Pmn2_1", "property": "quasiparticle band gap", "method": {"name": "G₀W₀ from r²SCAN, without phonons or spin–orbit coupling, but for the values that name the coupling", "program": "dft", "known_error": "In our tests on 16 semiconductors with heavy atoms, none an oxide, G₀W₀ from r²SCAN missed the measured band gap by 0.2 eV on average without spin–orbit coupling, and by 0.13 with it."}, "notes": ["For the gap with spin–orbit coupling, each band edge is moved as the coupling moves it in r²SCAN.", "The DFT code gives the quasiparticle levels, and our own scripts extrapolate them in plane waves and k-points and interpolate them onto a denser mesh of k-points."], "caution": "The crystal's structure or ground state is in some doubt; see the notes after the results.", "structure": {"cell": {"a": 8.643, "b": 7.488, "c": 7.061}, "sites": [["Hg", "2a", 0, 0.1661, 0], ["Cd", "2a", 0, 0.8335, 0.5008], ["Cd", "4b", 0.25, 0.6665, 0.0006], ["Se", "2a", 0, 0.1665, 0.6222], ["Se", "2a", 0, 0.8311, 0.1261], ["Se", "4b", 0.2485, 0.6658, 0.626]], "relaxed_in": "r²SCAN+rVV10", "starting_structure": "a calculated one from the Alexandria database"}, "values": {"band_gap_eV": 1.25, "gap_type": "direct", "valence_top_at": "Γ", "conduction_bottom_at": "Γ", "least_direct_gap_eV": 1.25, "numerical_error_eV": 0.07, "quasiparticle_weight_at_valence_top": 0.75, "quasiparticle_weight_at_conduction_bottom": 0.78, "gap_between_the_same_states_in_r²SCAN_eV": 0.69, "gap_between_the_same_states_with_bare_exchange_eV": 6.0, "band_gap_with_spin_orbit_eV": 1.14, "least_direct_gap_with_spin_orbit_eV": 1.14}, "ground_state": {"method": "r²SCAN+rVV10", "program": "dft", "energy_above_hull_meV_per_atom": 11, "band_gap_eV": 0.64, "band_gap_with_spin_orbit_eV": 0.53, "magnetic_order": "none"}, "notes_on_the_results": {"notes": ["G₀W₀ starts from r²SCAN without rVV10, whose gap on this structure is 0.69 eV.", "On 64 k-points, with the screening and the empty bands cut off at 100 eV, G₀W₀'s gap is an unconverged 1.09 eV. Extrapolating the mesh, from 32 and 64 points, changes that by +0.06 eV. Extrapolating the basis, by runs with harder PAW files and cutoffs of up to 260 eV on a coarser mesh, and by a remainder that is fitted to higher cutoffs in small cells, changes it by +0.09 eV. The numerical error is about ±0.07 eV, mostly from the k-mesh.", "The remaining notes are on the crystal's structure and ground state.", "The ground state's band edges weren't searched for again with spin–orbit coupling, so its gap with that may be too wide."]}, "run_times": {"this_property": ["G₀W₀@r²SCAN quasiparticle energies with their ground state, 3 runs (16 atoms): from 37 s (2×2×2 k-mesh, 1,182 bands, 100 eV screening cutoff) to 49 s (2 k-points, 2,343 bands, 165 eV screening cutoff) on 16 vCPUs, summing to 2.2 min.", "G₀W₀@r²SCAN quasiparticle energies with their ground state, 2 runs (16 atoms, 2 k-points): 30 s (1,182 bands, 100 eV screening cutoff) and 78 s (1,260 bands, 105 eV screening cutoff) on 4 vCPUs (Intel Xeon).", "G₀W₀@r²SCAN quasiparticle energies with their ground state, 3 runs (16 atoms): from 58 s (2 k-points, 4,494 bands, 260 eV screening cutoff) to 4.6 min (64 k-points, 1,182 bands, 100 eV screening cutoff) on 60 vCPUs (Intel Xeon), summing to 7.0 min.", "r²SCAN+rVV10 single point with band energies, 2 runs (16 atoms, 54 k-points): 28 s (bands at 6 k-points) and 55 s (bands at 1 k-point) on 4 vCPUs (Intel Xeon).", "r²SCAN+rVV10 single point with band energies (16 atoms, 54 k-points, bands at 11 k-points): 16 s on 16 vCPUs (Intel Xeon).", "r²SCAN single point, 2 runs (16 atoms): 14 s (24 k-points) and 29 s (96 k-points) on 4 vCPUs (AMD EPYC).", "r²SCAN single point with band energies (16 atoms, 54 k-points, bands at 90 k-points): 44 s on 16 vCPUs (AMD EPYC).", "r²SCAN single point with band energies (16 atoms, 54 k-points, bands at 4 k-points): 20 s on 4 vCPUs (AMD EPYC).", "r²SCAN+SOC single point with band energies (16 atoms, 36 k-points, with a search for the band edges over many further k-points): 51 s on 16 vCPUs (Intel Xeon).", "Together these used 8.4 vCPU-hours."]}}